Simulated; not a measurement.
{"subject": "A step of wet etching: the Si–Si bond of Si(OH)₃–Si(OH)₃, attacked in water by water, with 3 further water molecules", "context": "The cluster is a free molecule that stands for one site of silicon, with no lattice to hold it. The etchant is met in rinses and every aqueous bath. Clusters and etchants are crossed systematically, so this needn't be a workable etch, and one step's rate isn't a film's etch rate.", "cluster_smiles": "O[Si:1](O)(O)[Si:2](O)(O)O", "etchant_smiles": "[OH2:3]", "numbered_atoms": "1 is the centre, 2 leaves it, and 3 or an atom like it attacks. Protons on N, O, S and halogens are free to move, so the names are of the starting forms.", "total_charge": 0, "method": {"search": "A learned potential (OrbMol-v2), with a correction for the solvent that we fitted to DFT, searched at random for the complexes, intermediates and saddles, with protons passing directly or by way of the other molecules. It kept only paths on which the named etchant breaks the named bond, though a water may bind the centre too, and which leave the cluster's other bonds whole. So an attack by another of the molecules, on another bond or on a capping group may be faster. Most of that search ran on a quicker network that we taught to copy the potential, which then refined the lowest. All structures are closed shells, so no path by way of radicals, or of the solid's own electrons and holes, was searched.", "structures_and_vibrations": "B3LYP-D4 in PySCF, in a C-PCM continuum of water with SMD's radii (but at least 2 Å for metals), then converged the lowest candidates, followed each saddle downhill to both its ends by relaxations in short steps, and gave the vibrations, by differences of its forces. Its basis is def2-SVP on H to F, and def2-TZVP on heavier atoms without the main groups' f functions, with diffuse functions on N, chalcogens and halogens. Every structure, vibration and energy here is from DFT or beyond. ", "energies": "Final energies are single points by PySCF, in the def2-TZVPD basis with density fitting, in SMD's continuum of water at 25 °C, with SMD18's radii for Br and I and at least 2 Å for each metal. Elements past Kr have def2's scalar-relativistic core potentials, and there is no other relativity, no spin–orbit coupling and no counterpoise correction. The second continuum is C-PCM, with 1.2 times the van der Waals radii (1.32 Å for H, and at least 2.4 Å for metals) and no surface tensions. The values in a vacuum are on the same structures. There most ions with two or more negative charges don't bind their last electrons, which only the basis holds in. CCSD(T) is a composite estimate of its basis limit in a vacuum, with ωB97M-V's solvation energy added: Hartree–Fock in quadruple zeta, MP2's correlation extrapolated from triple and quadruple zeta (both by PySCF), and Psi4's DLPNO-CCSD(T) less its local MP2 in triple zeta, with its normal cut-offs, but for a tight one on pairs and looser ones on triples. The bases are jun-cc-pV(n+d)Z for H, B to F and Al to Cl, cc-pwCVnZ for the d block, and aug-cc-pwCVnZ less its highest diffuse shell for the heavier p block, with core potentials from Cu on. The d block's outer cores and the heavier p block's d shells are correlated, and other cores are frozen. On 14 small reactions of ours, the local approximation was 0.014 eV (0.6% of their mean size) from canonical CCSD(T) on average, and at most 0.04 eV (3%), and bound every complex a little too weakly.", "charges_and_bond_orders": "Charges, Wiberg's bond orders (both in intrinsic atomic orbitals) and frontier levels are ωB97M-V's in SMD. Atoms are numbered by their lines in that point's own structure, and angles are in degrees.", "free_energies": "A free energy adds to each method's energy the zero-point and thermal terms of a rigid rotor and harmonic oscillator, with Grimme's free-rotor entropy for soft modes, at 1 mol/L. Each state is the lowest arrangement that was found for it, with no symmetry number or entropy of conformers, so values are for one bond. Changes of conformer and of hydrogen bonds, the moves of protons away from an intermediate's centre or within the reactants' and products' complexes, and a metal's uptake of water are all taken to be fast.", "barriers_and_rates": "The barrier is the largest rise in free energy along the path, from the separate reactants, their complex, or any intermediate that is reached before that rise's top. B3LYP-D4, with estimated thermal terms, judges which minima off the path are so reached. But where such a minimum seemed deep enough to raise the barrier, and its way in lay within about 30 kJ/mol of that top, ωB97M-V at 25 °C settles it for all methods. Every method's barrier is along the path that is lowest by ωB97M-V, which needn't be its own lowest. Rates are Eyring's, with no tunnelling or recrossing. The continuum is that of pure water at 25 °C at every temperature, which is a rough stand-in for a hot or concentrated bath, and its own entropy is counted in the energy. Bringing molecules together costs a gas's entropy here, so a barrier from the separate reactants probably grows too fast with temperature, by roughly 15 kJ/mol in 100 K, and these rates give no reliable activation energy."}, "known_errors": "These calculations missed their check against measurements, in every method. On 31 measured rates of molecules in water, ωB97M-V's barriers are 13 kJ/mol (17%) off on average, which is over a hundredfold in rate. It orders 49 of 53 clearly different pairs of molecules' rates rightly, but its differences are about as far off as the measured ones are large. Against 19 etch rates of Si, Ge and their compounds, each taken as one site's barrier, it's 27 kJ/mol (30%) off, and orders only 16 of 21 clear pairs rightly, so it doesn't predict selectivities. Its 22 activation energies are 30 kJ/mol (51%) too low on average. No molecule tested an oxidation, fluoride's attack on Si, or any bond of Si or Ge but Si–O, and nothing tested HfO₂, ZrO₂, a low-k film or any III–V compound but AlN. For Si–Si and Si–H bonds, ωB97M-V's barriers are 4 kJ/mol (5%) off on average against five etch rates of silicon, in baths with no oxidant. In our own tests, three new searches in place of the one, with an earlier and less thorough way of following them up, moved 102 barriers by 4 kJ/mol (6%) on average, 13 of them by over 10, and by at most 26. Converging and vibrating the structures again in a triple-zeta basis on every atom moved 21 smaller cases' barriers by 1.2 kJ/mol (1.4%) on average, and by at most 4. The forces leave out the grid's response. Adding it, on a finer grid, moved 34 structures' free energies by 0.3 kJ/mol on average (0.4% of a typical barrier), and by at most 3.", "separate_reactants": {"about": "The zero of every level is the cluster alone at 1 mol/L, and the etchant together with its waters at 13.8 mol/L, which is pure water's 55.3 shared among such clusters, each in the continuum.", "cluster": {"centre": "Si2", "centre's_charge": 1.48, "centre's_neighbours": [{"atoms": "Si2–Si5", "group": "Si(O)(O)(O), which leaves", "length_ang": 2.336, "bond_order": 0.81, "charge": 1.48}, {"atoms": "Si2–O1", "group": "OH", "length_ang": 1.647, "bond_order": 0.73, "charge": -0.92, "hydrogen_bonds_accepted": 0, "angle_from_the_leaving_atom": 113}, {"atoms": "Si2–O3", "group": "OH", "length_ang": 1.648, "bond_order": 0.73, "charge": -0.92, "hydrogen_bonds_accepted": 0, "angle_from_the_leaving_atom": 114}, {"atoms": "Si2–O4", "group": "OH", "length_ang": 1.647, "bond_order": 0.76, "charge": -0.91, "hydrogen_bonds_accepted": 0, "angle_from_the_leaving_atom": 105}], "highest_filled_eV": -10.017, "lowest_empty_eV": 0.655, "imaginary_modes_counted_as_real_per_cm": ["21i"]}, "etchant_with_its_waters": {"molecules": "4 H₂O", "highest_filled_eV": -11.552}}, "mechanism": "associative: the centre takes a new group, and the bond breaks afterwards", "lowest_path_found": [{"point": "the reactants' complex", "molecules": "Si₂H₆O₆ + 4 H₂O", "free_energy_at_25_C_kJ_per_mol": {"ωB97M-V": 10.6, "PBE0-D3(BJ)": 4.6, "r²SCAN-D4": 3.2, "LC-ωPBE-D3(BJ)": 14.1, "ωB97M-V in C-PCM": 9.0}, "energy_without_thermal_terms_by_ωB97M-V_kJ_per_mol": -55.6, "centre": "Si2", "centre's_charge": 1.45, "centre's_neighbours": [{"atoms": "Si2–Si5", "group": "Si(O)(O)(O), which leaves", "length_ang": 2.35, "bond_order": 0.8, "charge": 1.48}, {"atoms": "Si2–O1", "group": "OH", "length_ang": 1.664, "bond_order": 0.72, "charge": -0.89, "hydrogen_bonds_accepted": 1, "angle_from_the_leaving_atom": 106}, {"atoms": "Si2–O3", "group": "OH", "length_ang": 1.638, "bond_order": 0.76, "charge": -0.94, "hydrogen_bonds_accepted": 0, "angle_from_the_leaving_atom": 113}, {"atoms": "Si2–O4", "group": "OH", "length_ang": 1.651, "bond_order": 0.74, "charge": -0.91, "hydrogen_bonds_accepted": 0, "angle_from_the_leaving_atom": 114}]}, {"point": "saddle 1", "what": "Between the two ends of its descents, Si2–O12 forms, H21 moves from O11 to O10 and H23 moves from O12 to O11.", "unstable_mode_per_cm": "767i", "that_mode_mostly_changes": ["O10–H21", "O11–H21"], "free_energy_at_25_C_kJ_per_mol": {"ωB97M-V": 82.9, "PBE0-D3(BJ)": 75.4, "r²SCAN-D4": 66.0, "LC-ωPBE-D3(BJ)": 82.2, "ωB97M-V in C-PCM": 89.1}, "energy_without_thermal_terms_by_ωB97M-V_kJ_per_mol": 24.6, "note": "By ωB97M-V, with the thermal terms, it lies under a neighbouring minimum, and so is no barrier from that side.", "centre": "Si2", "centre's_charge": 1.44, "centre's_neighbours": [{"atoms": "Si2–Si5", "group": "Si(O)(O)(O), which leaves", "length_ang": 2.349, "bond_order": 0.79, "charge": 1.42}, {"atoms": "Si2–O1", "group": "OH", "length_ang": 1.713, "bond_order": 0.63, "charge": -0.89, "hydrogen_bonds_accepted": 1, "angle_from_the_leaving_atom": 118}, {"atoms": "Si2–O3", "group": "OH", "length_ang": 1.766, "bond_order": 0.57, "charge": -0.96, "hydrogen_bonds_accepted": 0, "angle_from_the_leaving_atom": 84}, {"atoms": "Si2–O4", "group": "OH", "length_ang": 1.688, "bond_order": 0.7, "charge": -0.92, "hydrogen_bonds_accepted": 0, "angle_from_the_leaving_atom": 125}, {"atoms": "Si2–O12", "group": "OH", "length_ang": 1.852, "bond_order": 0.47, "charge": -0.85, "hydrogen_bonds_accepted": 1, "angle_from_the_leaving_atom": 91}], "other_changing_bonds": [{"atoms": "O10–H21", "length_ang": 1.251, "bond_order": 0.38}, {"atoms": "O11–H21", "length_ang": 1.173, "bond_order": 0.46}, {"atoms": "O11–H23", "length_ang": 1.089, "bond_order": 0.56}, {"atoms": "O12–H23", "length_ang": 1.377, "bond_order": 0.28}]}, {"point": "intermediate 1", "what": "an adduct", "molecules": "Si₂H₇O₇⁻ + H₃O⁺ + 2 H₂O", "free_energy_at_25_C_kJ_per_mol": {"ωB97M-V": 85.2, "PBE0-D3(BJ)": 80.6, "r²SCAN-D4": 73.4, "LC-ωPBE-D3(BJ)": 87.4, "ωB97M-V in C-PCM": 92.1}, "energy_without_thermal_terms_by_ωB97M-V_kJ_per_mol": 13.9, "centre": "Si2", "centre's_charge": 1.44, "centre's_neighbours": [{"atoms": "Si2–Si5", "group": "Si(O)(O)(O), which leaves", "length_ang": 2.351, "bond_order": 0.79, "charge": 1.42}, {"atoms": "Si2–O1", "group": "OH", "length_ang": 1.731, "bond_order": 0.6, "charge": -0.86, "hydrogen_bonds_accepted": 1, "angle_from_the_leaving_atom": 117}, {"atoms": "Si2–O3", "group": "OH", "length_ang": 1.778, "bond_order": 0.55, "charge": -0.96, "hydrogen_bonds_accepted": 0, "angle_from_the_leaving_atom": 84}, {"atoms": "Si2–O4", "group": "OH", "length_ang": 1.694, "bond_order": 0.69, "charge": -0.92, "hydrogen_bonds_accepted": 0, "angle_from_the_leaving_atom": 127}, {"atoms": "Si2–O12", "group": "OH", "length_ang": 1.802, "bond_order": 0.52, "charge": -0.9, "hydrogen_bonds_accepted": 1, "angle_from_the_leaving_atom": 92}]}, {"point": "saddle 2", "what": "Between the two ends of its descents, Si2–Si5 breaks.", "unstable_mode_per_cm": "141i", "that_mode_mostly_changes": ["Si2–Si5"], "free_energy_at_25_C_kJ_per_mol": {"ωB97M-V": 107.5, "PBE0-D3(BJ)": 108.7, "r²SCAN-D4": 105.2, "LC-ωPBE-D3(BJ)": 123.9, "ωB97M-V in C-PCM": 115.9}, "energy_without_thermal_terms_by_ωB97M-V_kJ_per_mol": 43.6, "centre": "Si2", "centre's_charge": 1.75, "centre's_neighbours": [{"atoms": "Si2–Si5", "group": "Si(O)(O)(O), which leaves", "length_ang": 2.89, "bond_order": 0.4, "charge": 1.06}, {"atoms": "Si2–O1", "group": "OH", "length_ang": 1.666, "bond_order": 0.71, "charge": -0.92, "hydrogen_bonds_accepted": 0, "angle_from_the_leaving_atom": 88}, {"atoms": "Si2–O3", "group": "OH", "length_ang": 1.685, "bond_order": 0.66, "charge": -0.88, "hydrogen_bonds_accepted": 1, "angle_from_the_leaving_atom": 84}, {"atoms": "Si2–O4", "group": "OH", "length_ang": 1.662, "bond_order": 0.72, "charge": -0.91, "hydrogen_bonds_accepted": 0, "angle_from_the_leaving_atom": 80}, {"atoms": "Si2–O9", "group": "OH", "length_ang": 1.687, "bond_order": 0.65, "charge": -0.95, "hydrogen_bonds_accepted": 0, "angle_from_the_leaving_atom": 172}]}, {"point": "intermediate 2", "what": "an intermediate with the bond broken and a new group on the centre", "molecules": "SiH₄O₄ + SiH₄O₃ + 3 H₂O", "free_energy_at_25_C_kJ_per_mol": {"ωB97M-V": 59.5, "PBE0-D3(BJ)": 67.1, "r²SCAN-D4": 64.9, "LC-ωPBE-D3(BJ)": 83.6, "ωB97M-V in C-PCM": 61.3}, "energy_without_thermal_terms_by_ωB97M-V_kJ_per_mol": 1.9, "centre": "Si2", "centre's_charge": 1.94, "centre's_neighbours": [{"atoms": "Si2–Si5", "group": "Si(O)(O)(O), which leaves", "length_ang": 4.026, "bond_order": 0, "charge": 0.93}, {"atoms": "Si2–O1", "group": "OH", "length_ang": 1.64, "bond_order": 0.74, "charge": -0.92, "hydrogen_bonds_accepted": 0, "angle_from_the_leaving_atom": 152}, {"atoms": "Si2–O3", "group": "OH", "length_ang": 1.632, "bond_order": 0.76, "charge": -0.94, "hydrogen_bonds_accepted": 0, "angle_from_the_leaving_atom": 96}, {"atoms": "Si2–O4", "group": "OH", "length_ang": 1.632, "bond_order": 0.76, "charge": -0.94, "hydrogen_bonds_accepted": 0, "angle_from_the_leaving_atom": 52}, {"atoms": "Si2–O12", "group": "OH", "length_ang": 1.641, "bond_order": 0.73, "charge": -0.91, "hydrogen_bonds_accepted": 1, "angle_from_the_leaving_atom": 73}]}, {"point": "saddle 3", "what": "Between the two ends of its descents, H15 moves from O4 to Si5, H21 moves from O8 to O10 and H26 moves from O10 to O12.", "unstable_mode_per_cm": "769i", "that_mode_mostly_changes": ["Si5–H15", "O4–H15"], "free_energy_at_25_C_kJ_per_mol": {"ωB97M-V": 89.6, "PBE0-D3(BJ)": 85.2, "r²SCAN-D4": 72.9, "LC-ωPBE-D3(BJ)": 105.0, "ωB97M-V in C-PCM": 93.9}, "energy_without_thermal_terms_by_ωB97M-V_kJ_per_mol": 44.1, "centre": "Si2", "centre's_charge": 1.93, "centre's_neighbours": [{"atoms": "Si2–Si5", "group": "Si(O)(O)(O), which leaves", "length_ang": 3.864, "bond_order": 0, "charge": 1.1}, {"atoms": "Si2–O1", "group": "OH", "length_ang": 1.631, "bond_order": 0.76, "charge": -0.91, "hydrogen_bonds_accepted": 0, "angle_from_the_leaving_atom": 152}, {"atoms": "Si2–O3", "group": "OH", "length_ang": 1.624, "bond_order": 0.77, "charge": -0.94, "hydrogen_bonds_accepted": 0, "angle_from_the_leaving_atom": 97}, {"atoms": "Si2–O4", "group": "OH", "length_ang": 1.598, "bond_order": 0.88, "charge": -1.01, "hydrogen_bonds_accepted": 0, "angle_from_the_leaving_atom": 49}, {"atoms": "Si2–O12", "group": "OH₂", "length_ang": 1.715, "bond_order": 0.56, "charge": -0.77, "hydrogen_bonds_accepted": 0, "angle_from_the_leaving_atom": 73}], "other_changing_bonds": [{"atoms": "O4–H15", "length_ang": 1.151, "bond_order": 0.43}, {"atoms": "Si5–H15", "length_ang": 1.918, "bond_order": 0.44}, {"atoms": "O10–H26", "length_ang": 1.408, "bond_order": 0.26}, {"atoms": "O12–H26", "length_ang": 1.074, "bond_order": 0.56}]}, {"point": "the products' complex", "molecules": "SiH₄O₄ + SiH₄O₃ + 3 H₂O", "free_energy_at_25_C_kJ_per_mol": {"ωB97M-V": -126.1, "PBE0-D3(BJ)": -114.6, "r²SCAN-D4": -130.0, "LC-ωPBE-D3(BJ)": -110.6, "ωB97M-V in C-PCM": -130.6}, "energy_without_thermal_terms_by_ωB97M-V_kJ_per_mol": -191.1, "centre": "Si2", "centre's_charge": 1.95, "centre's_neighbours": [{"atoms": "Si2–Si5", "group": "SiH(O)(O)(O), which leaves", "length_ang": 4.308, "bond_order": 0, "charge": 1.67}, {"atoms": "Si2–O1", "group": "OH", "length_ang": 1.632, "bond_order": 0.75, "charge": -0.91, "hydrogen_bonds_accepted": 1}, {"atoms": "Si2–O3", "group": "OH", "length_ang": 1.653, "bond_order": 0.7, "charge": -0.89, "hydrogen_bonds_accepted": 1}, {"atoms": "Si2–O4", "group": "OH", "length_ang": 1.632, "bond_order": 0.76, "charge": -0.91, "hydrogen_bonds_accepted": 0}, {"atoms": "Si2–O12", "group": "OH", "length_ang": 1.625, "bond_order": 0.78, "charge": -0.94, "hydrogen_bonds_accepted": 0}]}], "barrier": {"at_25_C_kJ_per_mol": {"ωB97M-V": 107.5, "PBE0-D3(BJ)": 108.7, "r²SCAN-D4": 105.2, "LC-ωPBE-D3(BJ)": 123.9, "ωB97M-V in C-PCM": 115.9}, "range_over_the_methods_kJ_per_mol": 18.7, "that_range_as_percent_of_ωB97M-V's_barrier": 17, "by_ωB97M-V_it_runs": "from the separate reactants to saddle 2", "its_parts_by_ωB97M-V_kJ_per_mol": {"energy_in_a_vacuum": 52.0, "the_continuum": -8.4, "zero_point_energy": 12.2, "thermal_enthalpy": -6.1, "minus_T_times_entropy": 57.7}, "the_same_rise_by_the_structures'_B3LYP-D4_kJ_per_mol": 117.3}, "rates": [{"celsius": 25, "barrier_by_ωB97M-V_kJ_per_mol": 107.5, "log10_of_the_rate_per_second_in_pure_water": {"ωB97M-V": -6.0, "PBE0-D3(BJ)": -6.2, "r²SCAN-D4": -5.6, "LC-ωPBE-D3(BJ)": -8.9, "ωB97M-V in C-PCM": -7.5}}, {"celsius": 80, "barrier_by_ωB97M-V_kJ_per_mol": 118.5, "log10_of_the_rate_per_second_in_pure_water": {"ωB97M-V": -4.7, "PBE0-D3(BJ)": -4.8, "r²SCAN-D4": -4.3, "LC-ωPBE-D3(BJ)": -7.1, "ωB97M-V in C-PCM": -5.9}}, {"celsius": 160, "barrier_by_ωB97M-V_kJ_per_mol": 134.9, "log10_of_the_rate_per_second_in_pure_water": {"ωB97M-V": -3.3, "PBE0-D3(BJ)": -3.5, "r²SCAN-D4": -3.0, "LC-ωPBE-D3(BJ)": -5.3, "ωB97M-V in C-PCM": -4.3}}], "another_path": {"mechanism": "associative: the centre takes a new group, and the bond breaks afterwards", "points": ["the reactants' complex", "saddle 1", "intermediate 1", {"point": "saddle 4", "what": "Between the two ends of its descents, H18 moves from O10 to O1.", "unstable_mode_per_cm": "510i", "that_mode_mostly_changes": ["O10–H18", "O1–H18"], "free_energy_at_25_C_kJ_per_mol": {"ωB97M-V": 86.2, "PBE0-D3(BJ)": 81.7, "r²SCAN-D4": 73.3, "LC-ωPBE-D3(BJ)": 87.3, "ωB97M-V in C-PCM": 90.2}, "energy_without_thermal_terms_by_ωB97M-V_kJ_per_mol": 22.9, "centre": "Si2", "centre's_charge": 1.46, "centre's_neighbours": [{"atoms": "Si2–Si5", "group": "Si(O)(O)(O), which leaves", "length_ang": 2.355, "bond_order": 0.79, "charge": 1.41}, {"atoms": "Si2–O1", "group": "OH₂", "length_ang": 1.77, "bond_order": 0.53, "charge": -0.77, "hydrogen_bonds_accepted": 0, "angle_from_the_leaving_atom": 120}, {"atoms": "Si2–O3", "group": "OH", "length_ang": 1.683, "bond_order": 0.7, "charge": -0.92, "hydrogen_bonds_accepted": 0, "angle_from_the_leaving_atom": 124}, {"atoms": "Si2–O4", "group": "OH", "length_ang": 1.779, "bond_order": 0.55, "charge": -0.96, "hydrogen_bonds_accepted": 0, "angle_from_the_leaving_atom": 91}, {"atoms": "Si2–O9", "group": "OH", "length_ang": 1.765, "bond_order": 0.56, "charge": -0.9, "hydrogen_bonds_accepted": 1, "angle_from_the_leaving_atom": 91}], "other_changing_bonds": [{"atoms": "O1–H18", "length_ang": 1.204, "bond_order": 0.41}, {"atoms": "O10–H18", "length_ang": 1.208, "bond_order": 0.42}]}, {"point": "intermediate 3", "what": "an adduct", "molecules": "Si₂H₈O₇ + 3 H₂O", "free_energy_at_25_C_kJ_per_mol": {"ωB97M-V": 50.2, "PBE0-D3(BJ)": 51.4, "r²SCAN-D4": 46.7, "LC-ωPBE-D3(BJ)": 54.2, "ωB97M-V in C-PCM": 48.6}, "energy_without_thermal_terms_by_ωB97M-V_kJ_per_mol": -13.8, "centre": "Si2", "centre's_charge": 1.44, "centre's_neighbours": [{"atoms": "Si2–Si5", "group": "Si(O)(O)(O), which leaves", "length_ang": 2.353, "bond_order": 0.8, "charge": 1.44}, {"atoms": "Si2–O1", "group": "OH", "length_ang": 1.673, "bond_order": 0.71, "charge": -0.92, "hydrogen_bonds_accepted": 0, "angle_from_the_leaving_atom": 118}, {"atoms": "Si2–O3", "group": "OH", "length_ang": 1.673, "bond_order": 0.7, "charge": -0.92, "hydrogen_bonds_accepted": 0, "angle_from_the_leaving_atom": 120}, {"atoms": "Si2–O4", "group": "OH₂", "length_ang": 2.089, "bond_order": 0.28, "charge": -0.73, "hydrogen_bonds_accepted": 0, "angle_from_the_leaving_atom": 87}, {"atoms": "Si2–O12", "group": "OH", "length_ang": 1.734, "bond_order": 0.62, "charge": -0.89, "hydrogen_bonds_accepted": 1, "angle_from_the_leaving_atom": 95}]}, {"point": "saddle 5", "what": "Between the two ends of its descents, Si2–Si5 breaks and H18 moves from O9 to O10.", "unstable_mode_per_cm": "172i", "that_mode_mostly_changes": ["Si2–Si5"], "free_energy_at_25_C_kJ_per_mol": {"ωB97M-V": 116.2, "PBE0-D3(BJ)": 118.2, "r²SCAN-D4": 113.7, "LC-ωPBE-D3(BJ)": 136.6, "ωB97M-V in C-PCM": 120.5}, "energy_without_thermal_terms_by_ωB97M-V_kJ_per_mol": 51.8, "centre": "Si2", "centre's_charge": 1.76, "centre's_neighbours": [{"atoms": "Si2–Si5", "group": "Si(O)(O)(O), which leaves", "length_ang": 2.945, "bond_order": 0.35, "charge": 1.03}, {"atoms": "Si2–O1", "group": "OH", "length_ang": 1.661, "bond_order": 0.7, "charge": -0.89, "hydrogen_bonds_accepted": 1, "angle_from_the_leaving_atom": 80}, {"atoms": "Si2–O3", "group": "OH", "length_ang": 1.65, "bond_order": 0.74, "charge": -0.92, "hydrogen_bonds_accepted": 0, "angle_from_the_leaving_atom": 81}, {"atoms": "Si2–O4", "group": "OH", "length_ang": 1.671, "bond_order": 0.69, "charge": -0.89, "hydrogen_bonds_accepted": 1, "angle_from_the_leaving_atom": 88}, {"atoms": "Si2–O9", "group": "OH", "length_ang": 1.7, "bond_order": 0.61, "charge": -0.87, "hydrogen_bonds_accepted": 1, "angle_from_the_leaving_atom": 174}], "other_changing_bonds": [{"atoms": "O9–H18", "length_ang": 1.567, "bond_order": 0.17}, {"atoms": "O10–H18", "length_ang": 1.024, "bond_order": 0.66}]}, "intermediate 2", "saddle 3", "the products' complex"], "barrier_at_25_C_kJ_per_mol": {"ωB97M-V": 116.2, "PBE0-D3(BJ)": 118.2, "r²SCAN-D4": 113.7, "LC-ωPBE-D3(BJ)": 136.6, "ωB97M-V in C-PCM": 120.5}}, "net_reaction": {"about": "That bond's reaction with the neutral reagent, between separate molecules in the continuum with no explicit water, each at 1 mol/L but for water, which is pure. Against eight measured equilibria, ωB97M-V's net reactions are 28 kJ/mol (109%) too favourable for the four in which HF replaces a borate's OH, and 6 (47%) off on average for the rest.", "smiles": "O + O[Si](O)(O)[Si](O)(O)O >> O[SiH](O)O + O[Si](O)(O)O", "free_energy_at_25_C_kJ_per_mol": {"ωB97M-V": -143.4, "PBE0-D3(BJ)": -124.2, "r²SCAN-D4": -137.9, "LC-ωPBE-D3(BJ)": -128.9, "CCSD(T)": -141.4, "ωB97M-V in C-PCM": -147.3}, "energy_without_thermal_terms_by_ωB97M-V_kJ_per_mol": -127.5}, "starts_in_the_search": 7808, "series": ["Si(OH)₃ bound to a substituted Si, in which what changes is the group that leaves", "Si(OH)₃–Si(OH)₃ with each etchant"], "structures_ang": {"the separate cluster": ["O 2.324 0.588 -0.226", "Si 0.877 0.021 -0.774", "O 1.326 -1.467 -1.319", "O 0.245 0.962 -1.968", "Si -0.762 -0.039 0.889", "O -2.054 -0.800 0.209", "O -1.147 1.452 1.476", "O -0.252 -0.780 2.270", "H 2.359 1.477 0.156", "H 0.657 -2.022 -1.749", "H 0.760 1.139 -2.772", "H -2.864 -0.937 0.726", "H -1.498 2.112 0.859", "H 0.029 -1.706 2.223"], "the reactants' complex": ["O 1.525 -1.312 -1.471", "Si 2.044 -0.614 -0.053", "O 2.271 0.998 -0.234", "O 3.567 -1.128 0.325", "Si 0.430 -1.152 1.569", "O -0.065 0.193 2.376", "O 1.200 -2.132 2.644", "O -0.850 -1.979 0.956", "O -2.509 -0.465 -0.567", "O 0.064 2.366 -1.003", "O -1.782 1.708 0.895", "O -0.732 0.133 -2.495", "H 2.138 -1.331 -2.225", "H 1.494 1.552 -0.505", "H 3.692 -2.060 0.557", "H -0.696 0.803 1.918", "H 0.711 -2.462 3.415", "H 0.119 3.302 -1.248", "H -1.944 -0.286 -1.369", "H -3.370 -0.768 -0.891", "H -1.509 -1.490 0.399", "H -0.624 2.300 -0.296", "H -2.254 0.995 0.398", "H -2.465 2.277 1.282", "H -0.465 1.006 -2.129", "H 0.011 -0.455 -2.249"], "saddle 1": ["O 0.800 -1.558 0.914", "Si 1.440 -0.601 -0.355", "O 2.525 0.300 0.708", "O 2.748 -1.252 -1.201", "Si 0.463 1.497 -0.759", "O 1.421 2.500 -1.674", "O 0.179 2.233 0.727", "O -0.979 1.623 -1.552", "O -2.044 1.319 2.104", "O -1.861 -1.207 1.288", "O -2.131 -0.966 -1.096", "O 0.248 -1.425 -1.509", "H 1.252 -1.381 1.753", "H 3.392 -0.105 0.860", "H 2.512 -1.807 -1.957", "H 2.347 2.589 -1.403", "H 0.911 2.146 1.359", "H -1.608 0.884 -1.464", "H -1.257 1.716 1.661", "H -1.909 1.470 3.052", "H -2.120 -1.106 0.069", "H -1.949 -0.283 1.668", "H -1.106 -1.228 -1.354", "H -2.747 -1.578 -1.530", "H 0.353 -2.389 -1.571", "H -0.880 -1.391 1.264"], "intermediate 1": ["O 0.738 -1.531 0.948", "Si 1.418 -0.603 -0.345", "O 2.453 0.321 0.767", "O 2.793 -1.253 -1.091", "Si 0.431 1.485 -0.787", "O 1.367 2.490 -1.727", "O 0.170 2.246 0.696", "O -1.027 1.583 -1.550", "O -1.928 1.216 2.128", "O -1.788 -1.190 1.288", "O -2.224 -0.900 -1.230", "O 0.309 -1.437 -1.494", "H 1.172 -1.329 1.793", "H 3.326 -0.066 0.933", "H 2.598 -1.819 -1.852", "H 2.294 2.599 -1.465", "H 0.924 2.164 1.304", "H -1.618 0.802 -1.489", "H -1.178 1.660 1.659", "H -1.743 1.319 3.075", "H -2.125 -1.127 0.327", "H -1.863 -0.235 1.680", "H -1.290 -1.217 -1.449", "H -2.844 -1.396 -1.785", "H 0.415 -2.401 -1.527", "H -0.779 -1.382 1.193"], "saddle 2": ["O 2.457 1.491 -1.744", "Si 1.514 1.424 -0.372", "O 1.932 0.246 0.757", "O -0.002 2.103 -0.362", "Si 0.007 -0.710 -1.607", "O -1.543 0.034 -1.662", "O -0.233 -2.026 -0.504", "O -0.034 -1.479 -3.115", "O 2.203 2.724 0.454", "O -1.297 -1.383 1.772", "O -2.972 0.206 0.669", "O 0.430 0.032 3.013", "H 2.276 0.783 -2.378", "H 1.801 -0.664 0.451", "H -0.701 1.639 -0.852", "H -2.153 -0.222 -2.374", "H -0.726 -2.794 -0.841", "H -2.011 -0.720 1.438", "H -0.608 -0.841 2.319", "H 3.139 2.617 0.673", "H 0.805 -1.851 -3.426", "H -0.829 -1.692 0.917", "H -2.932 1.118 0.999", "H -2.516 0.224 -0.212", "H 0.915 -0.437 3.709", "H 1.080 0.179 2.280"], "intermediate 2": ["O 2.933 0.340 -2.525", "Si 1.668 0.434 -1.485", "O 0.880 1.830 -1.793", "O 2.369 0.369 -0.013", "Si -0.091 -0.260 2.069", "O -0.790 0.038 3.585", "O -0.624 -1.848 1.786", "O -1.505 0.530 1.077", "O -0.815 2.913 0.111", "O -2.060 -0.534 -1.209", "O 0.640 -3.053 -0.322", "O 0.599 -0.791 -1.699", "H 2.754 0.390 -3.475", "H 0.253 2.201 -1.130", "H 1.752 0.220 0.762", "H -0.340 0.709 4.119", "H -1.506 -2.128 2.086", "H -1.311 1.470 0.794", "H -1.541 3.454 -0.243", "H -0.336 3.496 0.723", "H -1.776 0.050 0.216", "H -2.438 -1.427 -1.175", "H 0.176 -2.717 0.484", "H 1.501 -3.369 -0.008", "H 0.732 -1.662 -1.224", "H -1.125 -0.654 -1.512"], "saddle 3": ["O 2.899 0.202 -2.398", "Si 1.672 0.453 -1.352", "O 0.852 1.789 -1.776", "O 2.227 0.374 0.145", "Si -0.125 -0.140 2.017", "O -0.556 0.250 3.617", "O -0.497 -1.808 1.875", "O -1.486 0.525 1.209", "O -0.782 2.974 0.052", "O -1.867 -0.333 -1.291", "O 0.722 -2.913 -0.248", "O 0.544 -0.817 -1.592", "H 2.733 0.280 -3.350", "H 0.262 2.236 -1.117", "H 1.445 0.213 0.974", "H 0.144 0.107 4.272", "H -1.388 -2.102 2.127", "H -1.338 1.452 0.918", "H -1.500 3.489 -0.350", "H -0.314 3.601 0.627", "H -1.851 -0.080 -0.323", "H -2.390 -1.149 -1.351", "H 0.225 -2.624 0.568", "H 0.207 -3.638 -0.635", "H 0.671 -1.737 -1.083", "H -0.508 -0.604 -1.536"], "the products' complex": ["O 0.011 -0.565 -1.517", "Si -1.576 -0.220 -1.674", "O -2.358 -1.354 -0.760", "O -2.038 -0.276 -3.239", "Si -0.006 -1.416 2.155", "O -1.436 -2.093 1.735", "O 0.961 -1.520 0.819", "O -0.116 0.136 2.657", "O 3.171 -0.039 0.772", "O 1.727 1.576 -0.906", "O -0.330 2.116 0.804", "O -1.940 1.296 -1.217", "H -1.448 1.667 -0.441", "H -3.325 -1.306 -0.701", "H -2.017 -1.127 -3.702", "H -1.818 -1.873 0.854", "H 0.346 -0.998 -0.686", "H -0.207 0.870 1.995", "H 1.185 0.887 -1.350", "H 0.508 -2.186 3.298", "H -0.406 3.016 1.157", "H 2.034 2.173 -1.605", "H 0.493 2.101 0.255", "H 2.822 0.616 0.121", "H 1.832 -1.025 0.835", "H 3.931 -0.456 0.338"], "saddle 4": ["O 0.403 -1.223 1.652", "Si -1.090 -0.515 1.020", "O -2.295 -0.181 2.148", "O -1.747 -2.154 0.808", "Si -1.311 -0.090 -1.285", "O -2.699 -0.713 -1.951", "O 0.020 -0.825 -1.997", "O -1.405 1.475 -1.808", "O -0.359 1.071 1.280", "O 2.595 -0.309 1.232", "O 0.762 2.637 -0.544", "O 2.391 0.513 -1.207", "H 0.422 -2.193 1.695", "H -2.894 -0.929 2.291", "H -1.274 -2.723 0.186", "H -2.968 -1.590 -1.638", "H 0.034 -0.900 -2.966", "H 1.505 -0.774 1.463", "H 0.397 2.155 0.251", "H -0.171 1.295 2.204", "H -0.679 2.062 -1.495", "H 2.580 -0.002 0.255", "H 0.893 3.559 -0.280", "H 3.266 -1.008 1.302", "H 1.973 1.393 -1.054", "H 1.652 -0.031 -1.559"], "intermediate 3": ["O 1.838 -1.744 -0.474", "Si 1.243 -0.203 -0.209", "O 2.061 0.783 0.867", "O 0.661 -1.097 1.587", "Si -1.043 0.169 -0.623", "O -1.415 0.863 -2.062", "O -1.939 -1.239 -0.605", "O -1.625 1.074 0.645", "O -0.627 0.666 3.189", "O -1.098 -3.122 1.238", "O 0.519 2.499 -2.995", "O 1.798 0.528 -1.680", "H 2.187 -1.871 -1.369", "H 2.500 1.531 0.437", "H 0.262 -0.487 2.262", "H -0.797 1.545 -2.436", "H -2.101 -1.673 -1.457", "H -2.556 1.349 0.626", "H -0.071 1.403 3.486", "H -1.064 0.987 2.368", "H -1.575 -2.561 0.586", "H -1.712 -3.228 1.981", "H 0.603 3.346 -2.531", "H 1.129 1.877 -2.522", "H 2.754 0.500 -1.847", "H 0.068 -1.894 1.535"], "saddle 5": ["O 0.689 -0.848 0.607", "Si 0.626 0.094 -0.760", "O 1.323 -0.483 -2.140", "O -0.596 1.226 -0.883", "Si -1.350 -1.980 -1.445", "O -0.452 -2.614 -2.757", "O -2.945 -2.537 -1.659", "O -0.892 -3.047 -0.169", "O 1.859 1.157 -0.275", "O 1.411 2.414 1.931", "O 0.883 0.220 3.133", "O -0.881 3.156 1.061", "H 0.149 -1.668 0.584", "H 0.861 -1.226 -2.579", "H -1.423 0.789 -1.153", "H -0.434 -3.576 -2.898", "H -3.518 -1.949 -2.176", "H 1.703 1.972 1.054", "H 1.222 1.605 2.541", "H 2.198 1.755 -0.958", "H -1.610 -3.397 0.381", "H 0.496 2.816 1.687", "H 0.831 -0.285 2.283", "H 1.625 -0.167 3.623", "H -0.907 4.044 0.671", "H -0.869 2.528 0.297"]}, "run_times": ["search by a learned potential (OrbMol-v2) plus a model of solvation (26 atoms): 770 s on 32 vCPUs (AMD EPYC).", "convergence of saddles, with the descents to their ends, by B3LYP-D4 in C-PCM water, in PySCF, 6 runs (26 atoms): 302 to 993 s each on 8 vCPUs (AMD EPYC, Intel Xeon).", "relaxation of the lowest candidates by B3LYP-D4 in C-PCM water, in PySCF, 5 runs (26 atoms): 230 to 446 s each on 8 vCPUs (AMD EPYC, Intel Xeon).", "vibrations by B3LYP-D4 in C-PCM water, in PySCF, 11 runs (14 to 26 atoms): 167 to 1,115 s each on 16 vCPUs (AMD EPYC, Intel Xeon).", "search by a learned potential (OrbMol-v2) plus a model of solvation, 2 runs (12 to 14 atoms): 84 to 287 s each on 16 vCPUs (AMD EPYC).", "relaxation of the lowest candidates by B3LYP-D4 in C-PCM water, in PySCF, 5 runs (3 to 14 atoms): 17 to 353 s each on 4 vCPUs (AMD EPYC).", "vibrations by B3LYP-D4 in C-PCM water, in PySCF, 4 runs (3 to 12 atoms): 7 to 235 s each on 4 vCPUs (AMD EPYC, Intel Xeon).", "search by a learned potential (OrbMol-v2) plus a model of solvation, 3 runs (3 to 9 atoms): 10 to 208 s each on 4 vCPUs (AMD EPYC).", "def2-TZVPD single points in PySCF, in four functionals in SMD water, and in ωB97M-V also in C-PCM and a vacuum, 15 runs (3 to 26 atoms): 18 to 1,298 s each on 4 vCPUs (AMD EPYC, Intel Xeon)."]}